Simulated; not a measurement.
{"formula": "FeV2O4", "space_group": "Fd-3m", "property": "magnetic order and moments", "units": {"net spin moment": "μB per formula unit", "spin moment of Fe": "μB", "spin moment of V": "μB"}, "notes": ["An atom's calculated moment is the spin within a sphere whose radius is about 0.4 of its shortest bond. That isn't what is measured: in an ionic crystal it leaves out part of the ion's spin, a tenth in one test. So no difference from a measured moment is worked out.", "The measured volume is a single paper's, mostly at room temperature, and other papers' can differ from it by 1 or 2%.", "A ground state's magnetic order is among collinear orders.", "A ground state's net spin moment is of the spins alone.", "A ground state's spin moment of Fe is of the spin within an atomic sphere.", "A ground state's spin moment of V is of the spin within an atomic sphere.", "A hybrid's magnetic order is among a few collinear orders from r²SCAN's search.", "The starting structure is a measured one from the Crystallography Open Database, with 14 atoms in the primitive cell.", "The ground states with a U are in r²SCAN+U (U = 2.5 eV on Fe and 1 eV on V) and PBE+U (U = 3.5 eV on Fe and 2.4 eV on V).", "Each ground state has the lowest of a few collinear magnetic orders, which needn't be the real crystal's.", "A method without structure_from relaxed the crystal itself. Its time sums all of its runs on this crystal, with any search of magnetic orders. A method with structure_from starts from that ground state, whose runs its time leaves out, and so does one with relaxed_again_from, which then relaxes the crystal by its own method. Runs on elements and free atoms, which many crystals share, are mostly left out too. Machines differ, so like runs' times can differ severalfold. K-points are counted before symmetry."], "notes_on_several_methods": [{"methods": ["LDA", "AM05", "BLYP", "PBE", "PBEsol", "revPBE", "RPBE", "BEEF-vdW", "optB86b-vdW", "optB88-vdW", "PBE+D3", "rev-vdW-DF2", "revPBE+D3", "rVV10", "vdW-DF-cx", "vdW-DF2", "vdW-DF3-opt2"], "note": "The ground state's runs didn't search the filling of the open d or f shell, so a state of lower energy, perhaps with a gap, may have been missed."}], "caution": "Some of these results are doubtful; see the notes after them.", "calculated": {"the local density approximation": [{"method": "LDA", "program": "our DFT code", "values": {"magnetic order": "ferrimagnetic", "net spin moment": 1.69, "spin moment of Fe": 2.76, "spin moment of V": 0.68}, "volume_above_measured_percent": -11.0, "vCPU_hours": 0.85, "longest_run": "Our DFT code, LDA single point (14 atoms, 4×4×4 k-mesh, spin-polarised): 79 s on 4 vCPUs (Intel Xeon)"}], "GGAs": [{"method": "AM05", "program": "VASP 6.6.1", "qualified_as": {"magnetic order": "undecided"}, "values": {"magnetic order": "ferrimagnetic", "net spin moment": 0.09, "spin moment of Fe": 2.99, "spin moment of V": 1.38}, "volume_above_measured_percent": -5.5}, {"method": "BLYP", "program": "our DFT code", "values": {"magnetic order": "ferrimagnetic", "net spin moment": 0.0, "spin moment of Fe": 3.14, "spin moment of V": 1.52}, "volume_above_measured_percent": 1.9, "vCPU_hours": 0.49, "longest_run": "Our DFT code, BLYP relaxation (14 atoms, 6×6×6 k-mesh, spin-polarised, 8 steps): 24 s on 16 vCPUs (Intel Xeon)"}, {"method": "PBE", "program": "our DFT code", "values": {"magnetic order": "ferrimagnetic", "net spin moment": 0.0, "spin moment of Fe": 3.11, "spin moment of V": 1.49}, "volume_above_measured_percent": -1.5, "vCPU_hours": 0.75, "longest_run": "Our DFT code, PBE single point (28 atoms, 64 k-points, spin-polarised, light settings): 25 s on 4 vCPUs (AMD EPYC)"}, {"method": "PBEsol", "program": "our DFT code", "qualified_as": {"magnetic order": "undecided"}, "values": {"magnetic order": "ferrimagnetic", "net spin moment": 0.05, "spin moment of Fe": 2.99, "spin moment of V": 1.4}, "volume_above_measured_percent": -5.7, "vCPU_hours": 0.78, "longest_run": "Our DFT code, PBEsol relaxation (14 atoms, 6×6×6 k-mesh, spin-polarised, 8 steps): 2.0 min on 4 vCPUs (AMD EPYC)"}, {"method": "revPBE", "program": "our DFT code", "values": {"magnetic order": "ferrimagnetic", "net spin moment": 0.0, "spin moment of Fe": 3.18, "spin moment of V": 1.53}, "volume_above_measured_percent": 0.7, "vCPU_hours": 0.5, "longest_run": "Our DFT code, revPBE single point (28 atoms, 64 k-points, spin-polarised, light settings): 42 s on 4 vCPUs (Intel Xeon)"}, {"method": "RPBE", "program": "our DFT code", "values": {"magnetic order": "ferrimagnetic", "net spin moment": 0.0, "spin moment of Fe": 3.2, "spin moment of V": 1.54}, "volume_above_measured_percent": 1.5, "vCPU_hours": 0.65, "longest_run": "Our DFT code, RPBE single point (28 atoms, 64 k-points, spin-polarised, light settings): 40 s on 4 vCPUs (Intel Xeon)"}], "GGAs with dispersion forces": [{"method": "BEEF-vdW", "program": "VASP 6.6.1", "values": {"magnetic order": "ferrimagnetic", "net spin moment": 0.0, "spin moment of Fe": 3.24, "spin moment of V": 1.58}, "volume_above_measured_percent": 0.6}, {"method": "optB86b-vdW", "program": "VASP 6.6.1", "qualified_as": {"magnetic order": "undecided"}, "values": {"magnetic order": "ferrimagnetic", "net spin moment": 0.0, "spin moment of Fe": 3.08, "spin moment of V": 1.47}, "volume_above_measured_percent": -3.5}, {"method": "optB88-vdW", "program": "VASP 6.6.1", "qualified_as": {"magnetic order": "its energy against the other sort of order wasn't established"}, "values": {"magnetic order": "ferrimagnetic", "net spin moment": 0.0, "spin moment of Fe": 3.09, "spin moment of V": 1.48}, "volume_above_measured_percent": -2.3}, {"method": "PBE+D3", "program": "our DFT code", "caution": "Some of these results are doubtful; see the notes after them.", "values": {"magnetic order": "ferrimagnetic", "net spin moment": 0.0, "spin moment of Fe": 3.07, "spin moment of V": 1.46}, "volume_above_measured_percent": -3.8, "vCPU_hours": 0.94, "longest_run": "Our DFT code, PBE+D3 single point (14 atoms, 600 k-points, spin-polarised): 51 s on 16 vCPUs (AMD EPYC)"}, {"method": "rev-vdW-DF2", "program": "VASP 6.6.1", "qualified_as": {"magnetic order": "undecided"}, "values": {"magnetic order": "ferrimagnetic", "net spin moment": 0.0, "spin moment of Fe": 3.07, "spin moment of V": 1.46}, "volume_above_measured_percent": -3.3}, {"method": "revPBE+D3", "program": "our DFT code", "caution": "Some of these results are doubtful; see the notes after them.", "values": {"magnetic order": "ferrimagnetic", "net spin moment": 0.0, "spin moment of Fe": 3.1, "spin moment of V": 1.48}, "volume_above_measured_percent": -3.8, "vCPU_hours": 0.73, "longest_run": "Our DFT code, revPBE+D3 relaxation (14 atoms, 7×7×7 k-mesh, spin-polarised, 10 steps): 43 s on 16 vCPUs (AMD EPYC)"}, {"method": "rVV10", "program": "VASP 6.6.1", "qualified_as": {"magnetic order": "its energy against the other sort of order wasn't established"}, "values": {"magnetic order": "ferrimagnetic", "net spin moment": 0.0, "spin moment of Fe": 3.08, "spin moment of V": 1.47}, "volume_above_measured_percent": -0.2}, {"method": "vdW-DF-cx", "program": "VASP 6.6.1", "qualified_as": {"magnetic order": "its energy against the other sort of order wasn't established"}, "values": {"magnetic order": "ferrimagnetic", "net spin moment": 0.0, "spin moment of Fe": 3.05, "spin moment of V": 1.46}, "volume_above_measured_percent": -4.5}, {"method": "vdW-DF2", "program": "VASP 6.6.1", "values": {"magnetic order": "ferrimagnetic", "net spin moment": 0.0, "spin moment of Fe": 3.16, "spin moment of V": 1.53}, "volume_above_measured_percent": 4.3}, {"method": "vdW-DF3-opt2", "program": "VASP 6.6.1", "qualified_as": {"magnetic order": "its energy against the other sort of order wasn't established"}, "values": {"magnetic order": "ferrimagnetic", "net spin moment": 0.01, "spin moment of Fe": 3.05, "spin moment of V": 1.45}, "volume_above_measured_percent": -3.8}], "meta-GGAs": [{"method": "LAK", "program": "VASP 6.6.1", "qualified_as": {"magnetic order": "undecided", "net spin moment": "in its own antiferromagnetic order"}, "values": {"magnetic order": "antiferromagnetic", "net spin moment": 0.0, "spin moment of Fe": 3.66, "spin moment of V": 1.73}, "volume_above_measured_percent": 0.8}, {"method": "r²SCAN", "program": "our DFT code", "qualified_as": {"magnetic order": "undecided", "net spin moment": "in its own antiferromagnetic order"}, "values": {"magnetic order": "antiferromagnetic", "net spin moment": 0.0, "spin moment of Fe": 3.52, "spin moment of V": 1.63}, "volume_above_measured_percent": -2.7, "vCPU_hours": 1.7, "longest_run": "Our DFT code, r²SCAN single point (28 atoms, 64 k-points, spin-polarised, light settings): 91 s on 4 vCPUs (Intel Xeon)"}, {"method": "r²SCAN", "program": "VASP 6.6.1", "qualified_as": {"magnetic order": "undecided", "net spin moment": "in its own antiferromagnetic order"}, "values": {"magnetic order": "antiferromagnetic", "net spin moment": 0.0, "spin moment of Fe": 3.52, "spin moment of V": 1.63}, "volume_above_measured_percent": -2.7}, {"method": "r²SCAN+D3", "program": "our DFT code", "qualified_as": {"magnetic order": "undecided", "net spin moment": "in its own antiferromagnetic order"}, "caution": "Some of these results are doubtful; see the notes after them.", "values": {"magnetic order": "antiferromagnetic", "net spin moment": 0.0, "spin moment of Fe": 3.5, "spin moment of V": 1.62}, "volume_above_measured_percent": -3.7, "vCPU_hours": 2.4, "longest_run": "Our DFT code, r²SCAN+D3 relaxation (14 atoms, 7×7×7 k-mesh, spin-polarised, 6 steps): 1.8 min on 16 vCPUs (Intel Xeon)"}, {"method": "r²SCAN+D4", "program": "our DFT code", "qualified_as": {"magnetic order": "undecided", "net spin moment": "in its own antiferromagnetic order"}, "values": {"magnetic order": "antiferromagnetic", "net spin moment": 0.0, "spin moment of Fe": 3.5, "spin moment of V": 1.62}, "volume_above_measured_percent": -3.4, "vCPU_hours": 2.1, "longest_run": "Our DFT code, r²SCAN+D4 single point (14 atoms, 5×5×5 k-mesh, spin-polarised, light settings): 75 s on 4 vCPUs (Intel Xeon)"}, {"method": "r²SCAN+rVV10", "program": "our DFT code", "qualified_as": {"magnetic order": "undecided", "net spin moment": "in its own antiferromagnetic order"}, "values": {"magnetic order": "antiferromagnetic", "net spin moment": 0.0, "spin moment of Fe": 3.5, "spin moment of V": 1.62}, "volume_above_measured_percent": -3.5, "vCPU_hours": 2.5, "longest_run": "Our DFT code, r²SCAN+rVV10 relaxation (14 atoms, 7×7×7 k-mesh, spin-polarised, 6 steps): 80 s on 16 vCPUs (AMD EPYC)"}], "functionals with a Hubbard U": [{"method": "PBE+U", "program": "our DFT code", "values": {"magnetic order": "ferrimagnetic", "net spin moment": 0.0, "spin moment of Fe": 3.29, "spin moment of V": 1.53}, "volume_above_measured_percent": 3.9, "vCPU_hours": 2.3, "longest_run": "Our DFT code, PBE+U search for the lowest filling of the orbitals (14 atoms, 16 k-points, spin-polarised, light settings): 9.1 min on 4 vCPUs (Intel Xeon)", "notes_on_the_results": {"notes": ["Its relaxed structure has space group Fddd, to within 0.1 Å."]}}, {"method": "r²SCAN+U", "program": "our DFT code", "qualified_as": {"magnetic order": "its energy against the other sort of order wasn't established"}, "values": {"magnetic order": "ferrimagnetic", "net spin moment": 0.0, "spin moment of Fe": 3.32, "spin moment of V": 1.53}, "volume_above_measured_percent": 0.9, "vCPU_hours": 2.8, "longest_run": "Our DFT code, r²SCAN+U single point (14 atoms, 4×4×4 k-mesh, spin-polarised): 5.8 min on 4 vCPUs (Intel Xeon)"}], "hybrid functionals": [{"method": "HSE06", "program": "our DFT code", "qualified_as": {"magnetic order": "undecided"}, "values": {"magnetic order": "ferrimagnetic", "net spin moment": 0.0, "spin moment of Fe": 3.32, "spin moment of V": 1.53}, "volume_above_measured_percent": 0.0, "vCPU_hours": 18, "longest_run": "Our DFT code, HSE06 relaxation (14 atoms, 4×4×4 k-mesh, spin-polarised, 8 steps): 36 min on 16 vCPUs (AMD EPYC)"}, {"method": "HSE06+D3", "program": "our DFT code", "qualified_as": {"magnetic order": "undecided"}, "caution": "Some of these results are doubtful; see the notes after them.", "values": {"magnetic order": "ferrimagnetic", "net spin moment": 0.0, "spin moment of Fe": 3.29, "spin moment of V": 1.51}, "volume_above_measured_percent": -2.7, "vCPU_hours": 20, "longest_run": "Our DFT code, HSE06+D3 relaxation (14 atoms, 4×4×4 k-mesh, spin-polarised, 9 steps): 38 min on 16 vCPUs (AMD EPYC)", "notes_on_the_results": {"notes": ["Its relaxed structure has space group I4_1/amd, to within 0.1 Å."]}}, {"method": "PBE0", "program": "our DFT code", "qualified_as": {"magnetic order": "undecided"}, "values": {"magnetic order": "ferrimagnetic", "net spin moment": 0.0, "spin moment of Fe": 3.32, "spin moment of V": 1.53}, "volume_above_measured_percent": 0.1, "vCPU_hours": 26, "longest_run": "Our DFT code, PBE0 relaxation (14 atoms, 4×4×4 k-mesh, spin-polarised, 8 steps): 60 min on 16 vCPUs (Intel Xeon)"}, {"method": "r²SCAN0", "program": "our DFT code", "qualified_as": {"magnetic order": "undecided"}, "values": {"magnetic order": "ferrimagnetic", "net spin moment": 0.0, "spin moment of Fe": 3.37, "spin moment of V": 1.55}, "volume_above_measured_percent": -0.5, "vCPU_hours": 28, "longest_run": "Our DFT code, r²SCAN0 relaxation (14 atoms, 4×4×4 k-mesh, spin-polarised, 8 steps): 56 min on 16 vCPUs (AMD EPYC)"}, {"method": "r²SCANh", "program": "our DFT code", "qualified_as": {"magnetic order": "undecided"}, "values": {"magnetic order": "ferrimagnetic", "net spin moment": 0.0, "spin moment of Fe": 3.3, "spin moment of V": 1.53}, "volume_above_measured_percent": -1.0, "vCPU_hours": 15, "longest_run": "Our DFT code, r²SCANh relaxation (14 atoms, 4×4×4 k-mesh, spin-polarised, 9 steps): 21 min on 16 vCPUs (AMD EPYC)", "notes_on_the_results": {"notes": ["Its relaxed structure has space group I4_1/amd, to within 0.1 Å."]}}]}, "without_a_value": [{"methods": ["SCAN in VASP"], "why": "Our set-up doesn't run it."}, {"methods": ["MS2 in VASP"], "why": "It gave no result. It was stopped before it finished."}, {"methods": ["OFR2 in VASP"], "why": "Our set-up doesn't run it."}], "notes_on_the_results": {"notes_on_several_methods": [{"methods": ["PBE+D3", "revPBE+D3", "r²SCAN+D3", "HSE06+D3"], "note": "D3's coefficients change steeply with this crystal's size, which may have given it a false cell, energy, modulus or magnetic order."}]}}